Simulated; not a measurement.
{"property": "how strain changes a point defect's energies", "host": "zinc-blende ZnSe", "formula": "ZnSe", "defect": "Cr on a site of Zn", "symbol": "Cr_Zn", "method": "Plane-wave PAW DFT, in a supercell of 256 sites with one k-point away from Γ, Gaussian smearing of 0.01 eV and no symmetry, at 0 K and without vibrations, dispersion or spin–orbit coupling. Each charge starts from its own lowest site, structure and spin, which a search of many sites, rebonded shapes and random moves had found in r²SCAN and HSE06, without strain. HSE06 relaxed the atoms to 0.005 eV/Å without strain, and to 0.01 at each strain of the series. DD-r²SCAN and r²SCAN each moved the atoms again, without strain. Each method has its own lattice and elastic constants, and its cutoff's middle is 390 eV in HSE06, 570 eV in DD-r²SCAN and 570 eV in r²SCAN. DD-r²SCAN is a dielectric-dependent global hybrid on r²SCAN, whose 15.6% of exact exchange is the inverse of r²SCAN's optical permittivity. G₀W₀ gives only the slope of the host's gap, on r²SCAN's orbitals and lattice and among 6×6×6 k-points. Each relaxed cell was searched for lower electronic states, with an open shell's net spin held. A strained one starts from the unstrained structure and magnetic order, so another form may come lower under strain. Dipoles come from the stress less the perfect supercell's, averaged over the defect's own symmetry. Charged formation energies have Kumagai and Oba's correction, with r²SCAN's static permittivity and its slope in the strain. Their dipoles take the band edge's own slope, in place of the program's estimated offset.", "known_error": "Against measurements, and as a share of their mean size, HSE06 missed the volumes of 12 dopants in Si, Ge, GaAs and diamond by 20% on average, the pressure shifts of 16 levels in Si, Ge, GaAs and InP by 19%, and the traceless dipoles of 6 defects in Si and diamond by 26%, with every clear sign right. Most of those levels' shifts are largely the band's own. No other host was checked, and so no oxide or nitride.", "definitions": "Strain and stress are positive in tension. The conventional cell's a lies along x and its b in the plane of x and y, and tensors are listed as xx, yy, zz, yz, xz and xy. The elastic dipole is minus the formation energy's slope in the strain, with the atoms' chemical potentials fixed. The relaxation volume is that energy's slope in the pressure, where 1 Å³ is 6.24 meV/GPa. It's the crystal's change of volume at a fixed number of sites. An atom's listed neighbours are only its nearest, and may leave out bonds that are over about a tenth longer. A charged defect's values depend on where its electrons go, and have the Fermi level tied to the valence band's top unless they name the conduction band. Where a strain splits either edge, dipoles and slopes take its mean, while the series takes the highest valence state and the lowest conduction one. Under biaxial strain the crystal is a film on the named plane with a free face, and under uniaxial stress a bar along the named direction with free sides, both by linear elasticity. Slopes are for the printed orientation under each equivalent plane or direction. The series takes at each sign the one that lowers the energy most, as if the defect could turn. Each charge is oriented and turned by itself, so the difference of two charges' printed slopes needn't be a level's.", "notes": [], "host_crystal": {"space_group": "F-43m", "a_b_c_Å": {"HSE06": [5.701, 5.701, 5.701], "DD-r²SCAN": [5.664, 5.664, 5.664], "r²SCAN": [5.667, 5.667, 5.667]}, "volume_per_atom_Å3": {"HSE06": 23.16, "DD-r²SCAN": 22.71, "r²SCAN": 22.74}, "bulk_modulus_GPa": {"HSE06": 62, "DD-r²SCAN": 67, "r²SCAN": 65}, "elastic_constants_in_HSE06_GPa": {"C11": 87, "C12": 50, "C44": 40}, "band_gap_eV": {"HSE06": 2.34, "DD-r²SCAN": 2.82, "r²SCAN": 1.88}, "gap_under_pressure_meV_per_GPa": {"HSE06": 72.1, "DD-r²SCAN": 69.9, "r²SCAN": 65.7, "G₀W₀": 77.5}, "dipole_to_add_per_unit_charge_for_the_conduction_band_in_HSE06_eV": [4.5, 4.5, 4.5, 0.0, 0.0, 0.0]}, "states": [{"charge": 1, "net_spin_μB": 3, "structure_in_HSE06": {"point_group_within_0.04_Å": "mm2", "in_words": "One Cr has 4 Se at 2.45 Å, and lies on a site of Zn, which in the perfect crystal has 4 neighbours at a mean 2.47 Å. The largest moments, in μB, are 3.15 on Cr.", "nearest_atoms_Å": ["Cr 0.00 0.00 0.00", "Se 1.49 1.49 1.24", "Se -1.37 1.37 -1.49", "Se -1.49 -1.49 1.24", "Se 1.37 -1.37 -1.49"]}, "Bader_charges_and_volumes_in_HSE06": "Cr +1.28 e and 13.7 Å³; the perfect host's Se -0.86 e and 31.6 Å³; the perfect host's Zn +0.86 e and 14.7 Å³", "elastic_dipole_eV": {"HSE06": [2.3, 2.3, 0.4, 0.0, 0.0, 2.3], "DD-r²SCAN": [2.6, 2.6, 0.7, 0.0, 0.0, 2.3], "r²SCAN": [2.4, 2.4, 0.5, 0.0, 0.0, 2.3]}, "relaxation_volume_Å3": {"HSE06": 4.3, "DD-r²SCAN": 4.8, "r²SCAN": 4.4}, "relaxation_volume_with_the_Fermi_level_at_the_conduction_band_Å3": {"HSE06": 15.8, "DD-r²SCAN": 16.0, "r²SCAN": 14.9}, "slopes_of_the_formation_energy": {"meV_per_%_of_biaxial_strain": {"(0 0 1)": {"HSE06": -42, "DD-r²SCAN": -44, "r²SCAN": -42}, "(0 1 0), (1 0 0)": {"HSE06": 0, "DD-r²SCAN": -2, "r²SCAN": -1}}, "meV_per_%_of_strain_under_uniaxial_stress": {"[1 1 0]": {"HSE06": -44, "DD-r²SCAN": -46, "r²SCAN": -43}, "[1 -1 0]": {"HSE06": 2, "DD-r²SCAN": 1, "r²SCAN": 1}, "[1 0 -1], [0 1 1], [0 1 -1], [1 0 1]": {"HSE06": 0, "DD-r²SCAN": -1, "r²SCAN": -1}}}}, {"charge": 0, "net_spin_μB": 4, "structure_in_HSE06": {"point_group_within_0.04_Å": "-42m", "in_words": "One Cr has 4 Se at 2.53 Å, and lies on a site of Zn, which in the perfect crystal has 4 neighbours at a mean 2.47 Å. The largest moments, in μB, are 3.72 on Cr.", "nearest_atoms_Å": ["Cr 0.00 0.00 0.00", "Se 1.49 1.50 1.39", "Se -1.49 1.49 -1.39", "Se -1.50 -1.49 1.39", "Se 1.49 -1.49 -1.39"]}, "Bader_charges_and_volumes_in_HSE06": "Cr +1.15 e and 15.3 Å³", "elastic_dipole_eV": {"HSE06": [2.8, 2.8, -0.2, 0.0, 0.0, 0.0], "DD-r²SCAN": [3.2, 3.2, 0.1, 0.0, 0.0, 0.0], "r²SCAN": [2.8, 2.8, -0.5, 0.0, 0.0, 0.0]}, "relaxation_volume_Å3": {"HSE06": 4.7, "DD-r²SCAN": 5.1, "r²SCAN": 4.1}, "slopes_of_the_formation_energy": {"meV_per_%_of_biaxial_strain": {"(0 0 1)": {"HSE06": -58, "DD-r²SCAN": -62, "r²SCAN": -61}, "(0 1 0), (1 0 0)": {"HSE06": 6, "DD-r²SCAN": 5, "r²SCAN": 10}}, "meV_per_%_of_strain_under_uniaxial_stress": {"[1 1 0], [1 -1 0]": {"HSE06": -29, "DD-r²SCAN": -31, "r²SCAN": -31}, "[1 0 -1], [0 1 1], [0 1 -1], [1 0 1]": {"HSE06": 3, "DD-r²SCAN": 2, "r²SCAN": 5}}}}, {"charge": -1, "net_spin_μB": 5, "structure_in_HSE06": {"point_group_within_0.04_Å": "-43m", "in_words": "One Cr has 4 Se at 2.56 Å, and lies on a site of Zn, which in the perfect crystal has 4 neighbours at a mean 2.47 Å. The largest moments, in μB, are 4.35 on Cr.", "nearest_atoms_Å": ["Cr 0.00 0.00 0.00", "Se -1.48 1.48 -1.48", "Se 1.48 1.48 1.48", "Se 1.48 -1.48 -1.48", "Se -1.48 -1.48 1.48"]}, "Bader_charges_and_volumes_in_HSE06": "Cr +0.76 e and 17.9 Å³", "elastic_dipole_eV": {"HSE06": [1.8, 1.8, 1.8, 0.0, 0.0, 0.0], "DD-r²SCAN": [2.0, 2.0, 2.0, 0.0, 0.0, 0.0], "r²SCAN": [1.7, 1.7, 1.7, 0.0, 0.0, 0.0]}, "relaxation_volume_Å3": {"HSE06": 4.6, "DD-r²SCAN": 4.9, "r²SCAN": 4.2}, "relaxation_volume_with_the_Fermi_level_at_the_conduction_band_Å3": {"HSE06": -6.9, "DD-r²SCAN": -6.3, "r²SCAN": -6.3}, "slopes_of_the_formation_energy": {"meV_per_%_of_biaxial_strain": {"(0 0 1), (0 1 0), (1 0 0)": {"HSE06": -15, "DD-r²SCAN": -17, "r²SCAN": -14}}, "meV_per_%_of_strain_under_uniaxial_stress": {"[1 1 0], [1 -1 0], [1 0 -1], [0 1 1], [0 1 -1], [1 0 1]": {"HSE06": -8, "DD-r²SCAN": -8, "r²SCAN": -7}}}}], "levels": [{"transition": "(+1/0)", "above_the_valence_band_eV": {"HSE06": 0.44, "DD-r²SCAN": 0.64, "r²SCAN": 0.49}, "growth_of_its_distance_from_the_valence_band_meV_per_GPa": {"HSE06": 2, "DD-r²SCAN": 2, "r²SCAN": -2}, "growth_of_its_distance_from_the_conduction_band_meV_per_GPa": {"HSE06": 70, "DD-r²SCAN": 68, "r²SCAN": 67}}, {"transition": "(0/-1)", "above_the_valence_band_eV": {"HSE06": 2.15, "DD-r²SCAN": 2.29, "r²SCAN": 1.7}, "growth_of_its_distance_from_the_valence_band_meV_per_GPa": {"HSE06": 0, "DD-r²SCAN": -2, "r²SCAN": 1}, "growth_of_its_distance_from_the_conduction_band_meV_per_GPa": {"HSE06": 72, "DD-r²SCAN": 72, "r²SCAN": 65}}], "agreement_of_the_methods": "Each of the defect's volumes and slopes has 3 methods. Of the 14 that aren't close to zero, they agree on every sign, and their range is a median 10% of the largest size.", "series_in_HSE06": {"hydrostatic_pressure": {"volume_change_%": [-1.5, 0.0, 1.5], "pressure_GPa": [0.97, 0.0, -0.9], "band_gap_eV": [2.405, 2.338, 2.271], "charge_+1": {"change_in_formation_energy_meV": [25, 0, -25], "the_same_at_the_conduction_band_meV": [93, 0, -92], "mean_distance_from_Cr_to_its_4_nearest_Se_Å": [2.437, 2.448, 2.457]}, "charge_0": {"change_in_formation_energy_meV": [28, 0, -27], "mean_distance_from_Cr_to_its_4_nearest_Se_Å": [2.517, 2.53, 2.543]}, "charge_-1": {"change_in_formation_energy_meV": [26, 0, -28], "mean_distance_from_Cr_to_its_4_nearest_Se_Å": [2.547, 2.561, 2.576]}, "(+1/0)_above_the_valence_band_eV": [0.446, 0.444, 0.442], "(0/-1)_above_the_valence_band_eV": [2.146, 2.147, 2.146]}, "biaxial_strain_on_(0 0 1)_unless_another_is_named": {"strain_%": [-2.0, -1.0, 0.0, 1.0, 2.0], "stress_GPa": [-1.68, -0.82, 0.0, 0.77, 1.49], "volume_change_per_unit_strain": 0.85, "band_gap_eV": [2.349, 2.346, 2.338, 2.247, 2.16], "rise_of_the_valence_top_beyond_its_mean_slope_meV": [60, 28, 0, 51, 98], "what_spin–orbit_coupling_would_add_to_that_rise_meV": [1, 0, 0, -23, -39], "charge_+1": {"plane": ["(0 1 0)", "(0 1 0)", null, "(0 0 1)", "(0 0 1)"], "change_in_formation_energy_meV": [21, 18, 0, 9, 12], "the_same_at_the_conduction_band_meV": [33, 26, 0, -82, -166], "mean_distance_from_Cr_to_its_4_nearest_Se_Å": [2.435, 2.442, 2.448, 2.453, 2.458]}, "charge_0": {"plane": ["(0 1 0)", "(0 1 0)", null, "(0 0 1)", "(0 0 1)"], "change_in_formation_energy_meV": [-18, -7, 0, -58, -117], "mean_distance_from_Cr_to_its_4_nearest_Se_Å": [2.514, 2.522, 2.53, 2.535, 2.541]}, "charge_-1": {"change_in_formation_energy_meV": [-38, -15, 0, -69, -136], "mean_distance_from_Cr_to_its_4_nearest_Se_Å": [2.546, 2.553, 2.561, 2.569, 2.578]}, "(+1/0)_above_the_valence_band_eV": [0.405, 0.418, 0.444, 0.376, 0.314], "(0/-1)_above_the_valence_band_eV": [2.127, 2.139, 2.147, 2.137, 2.128]}, "uniaxial_stress_along_[1 1 0]_unless_another_is_named": {"strain_%": [-1.0, 0.0, 1.0], "stress_GPa": [-0.81, 0.0, 0.78], "volume_change_per_unit_strain": 0.43, "band_gap_eV": [2.31, 2.338, 2.292], "rise_of_the_valence_top_beyond_its_mean_slope_meV": [45, 0, 26], "what_spin–orbit_coupling_would_add_to_that_rise_meV": [-20, 0, -5], "charge_+1": {"direction": ["[1 -1 0]", null, "[1 1 0]"], "change_in_formation_energy_meV": [42, 0, -18], "the_same_at_the_conduction_band_meV": [15, 0, -63], "mean_distance_from_Cr_to_its_4_nearest_Se_Å": [2.445, 2.448, 2.45]}, "charge_0": {"direction": ["[1 0 -1]", null, "[1 1 0]"], "change_in_formation_energy_meV": [-6, 0, -30], "mean_distance_from_Cr_to_its_4_nearest_Se_Å": [2.526, 2.53, 2.533]}, "charge_-1": {"change_in_formation_energy_meV": [-39, 0, -35], "mean_distance_from_Cr_to_its_4_nearest_Se_Å": [2.557, 2.561, 2.565]}, "(+1/0)_above_the_valence_band_eV": [0.396, 0.444, 0.432], "(0/-1)_above_the_valence_band_eV": [2.114, 2.147, 2.142]}}, "run_times": ["HSE06 relaxation and search for lower states of the perfect supercell, in the DFT code (256 atoms): 89 s on one H100.", "HSE06 relaxation and search for lower states, in the DFT code, 3 runs (256 atoms): 106 to 223 s each on one H100.", "HSE06 relaxations and searches for lower states under strain of the perfect supercell, in the DFT code, 6 runs (256 atoms): 170 to 333 s each on one H100.", "HSE06 relaxations and searches for lower states under strain, in the DFT code, 3 runs (256 atoms): 716 to 1,289 s each on one H100.", "DD-r²SCAN relaxation and search for lower states of the perfect supercell, in the DFT code (256 atoms): 177 s on one H200.", "DD-r²SCAN relaxation and search for lower states, in the DFT code, 3 runs (256 atoms): 215 to 357 s each on one H100.", "r²SCAN relaxation and search for lower states of the perfect supercell, in the DFT code (256 atoms): 510 s on 32 vCPUs (Intel Xeon).", "r²SCAN relaxation and search for lower states, in the DFT code, 3 runs (256 atoms): 1,159 to 2,288 s each on 32 vCPUs (AMD EPYC 9755, Intel Xeon 6975P-C)."]}